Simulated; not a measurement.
{"formula": "Mn2PtSe6", "space_group": "C2/m", "property": "orbital make-up of the electronic states", "method": {"name": "r²SCAN+rVV10, with Löwdin's projections of the states", "program": "our DFT code", "known_error": "In our tests on 61 crystals, our DFT code and VASP agreed within 0.05 eV on a centre and 1 point on a share nine times in ten, but another choice of orbitals often changes a share by 10 to 60% of itself, and typically moves a centre by 0.1 eV, or by 0.3 for an early metal's d and 0.7 for a metal's p."}, "notes": ["Our DFT code projects the states on free atoms' orbitals, made orthogonal by Löwdin's method, and our own script averages over energy, so counts and shares are approximate.", "A shell's centre is the mean energy of the middle 80% of its filled states, over all its element's atoms, and its marks are the means around their 10% and 90% points. Its count includes its share of the bonds, so a formally empty shell has one too.", "Energies are from the valence-band top, and states are counted down to −12 eV, or −17 for Se 4p. A shell may have gaps between its marks, so its centre is a mean and needn't be a level. Weight in a distant band can pull a mark far out, and the centre too.", "The shares of the highest filled and the lowest empty state are means over any states that are degenerate with them. Those within 0.3 eV can differ, since a flatter band nearby can outweigh that state.", "The rest of the states lies in shells that aren't named, such as most elements' outer s, or in no orbital, as between the atoms. Most metals' empty p shells aren't projected on, so their neighbours' counts and shares take in part of that weight.", "These states are calculated without spin–orbit coupling, which would split Pt 5d and Se 4p, and could mix or swap the make-up of the band edges.", "The remaining notes are on the crystal's structure and ground state.", "The ground state's band edges weren't searched for again with spin–orbit coupling, so its gap with that may be too wide. The ground state's two gaps alone don't show whether spin–orbit coupling has inverted the bands.", "r²SCAN+rVV10 can choose the wrong magnetic order, or give one to a crystal that really has none."], "caution": "The crystal's structure or ground state is in some doubt; see the notes after the results.", "structure": {"cell": {"a": 15.77, "b": 3.601, "c": 7.211, "beta": 104.14}, "sites": [["Mn", "4i", 0.3316, 0, 0.6649], ["Pt", "2a", 0, 0, 0], ["Se", "4i", 0.1641, 0, 0.0948], ["Se", "4i", 0.1696, 0, 0.5735], ["Se", "4i", 0.4939, 0, 0.7567]], "relaxed_in": "r²SCAN+rVV10", "starting_structure": "a calculated one from the Alexandria database"}, "values": {"filled_shells": {"Mn 3d": {"electrons_per_atom": 5.3, "centre_eV": -3.68, "lower_mark_eV": -5.0, "upper_mark_eV": -2.2}, "Pt 5d": {"electrons_per_atom": 8.4, "centre_eV": -4.27, "lower_mark_eV": -5.9, "upper_mark_eV": -1.9}, "Se 4p": {"electrons_per_atom": 4.4, "centre_eV": -3.28, "lower_mark_eV": -5.8, "upper_mark_eV": -1.1}}, "shares_within_0.3_eV_of_the_valence_band_top_percent": {"Se 4p": 93, "Mn 3d": 3, "Pt 5d": 2, "the rest": 2}, "shares_within_0.3_eV_of_the_conduction_band_bottom_percent": {"Se 4p": 60, "Mn 3d": 31, "Pt 5d": 4, "the rest": 5}, "shares_of_the_highest_filled_state_percent": {"Se 4p": 99, "the rest": 1}, "shares_of_the_lowest_empty_state_percent": {"Se 4p": 59, "Mn 3d": 31, "Pt 5d": 5, "the rest": 5}}, "ground_state": {"method": "r²SCAN+rVV10", "program": "our DFT code", "energy_above_hull_meV_per_atom": 21, "magnetic_order": "antiferromagnetic"}, "notes_on_the_results": {"notes": ["The remaining notes are on the crystal's structure and ground state.", "Calculated moments can open a gap as narrow as this crystal's in one that is really a metal, as r²SCAN's do in TaSe₂, though a real gap may also be wider."]}, "run_times": {"this_property": ["Our DFT code, r²SCAN+rVV10 single point with density of states (18 atoms, 192 k-points, 1,024-point k-mesh for the density of states, spin-polarised): 7.3 min on 16 vCPUs (AMD EPYC)."]}}